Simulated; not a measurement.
{"material": "amorphous Zr₆₃Bi₂₆Nb₆Ta₅ oxide", "family": "optical oxide films and glasses", "design": {"base": "Zr", "second": "Bi", "second_percent": 26, "third": "Nb", "third_percent": 6, "fourth": "Ta", "fourth_percent": 5}, "nominal_atomic_percent": {"Bi": 8.89, "Nb": 2.05, "O": 65.81, "Ta": 1.71, "Zr": 21.54}, "method": "One cell of this glass, which learned potentials quenched from the melt and DFT then relaxed. One cell's values scatter about the glass's. Springs kept the hot anions from pairing. So fast a quench leaves more disorder than a real glass has, and the composition may really crystallise or unmix. VASP then calculated the cells in r²SCAN+rVV10 at one k-point, without spin. A cell counts as relaxed if no force is over 0.15 eV/Å. A learned potential proposes how the ions follow a strain or a field, and directions in which it slides are pinned. That can leave one cell's modulus a fifth too high. The moduli are Voigt's averages, an upper bound. Neighbours are counted within 1.32 times the cation's usual distance to its three nearest anions, and their means are over the cations. The mean bond length averages each kind of bond's median. The formation energy is from the elements' crystals and molecules, whose runs had their own cutoff and k-meshes, with no correction. The electrons' responses are plain r²SCAN's. ε∞ and the Born charges are from our DFT code, by perturbation theory on a 3×3×3 mesh, and the ions' part of κ from its r²SCAN+rVV10 forces at one k-point. For the charges and the ions' part, our DFT code first relaxed each cell's atoms and volume again, in r²SCAN+rVV10. ε∞, the other values and any relaxed structure shown are of the cells as VASP had relaxed them. The spectrum is VASP's, of independent electrons on a 2×2×2 mesh, with the empty bands raised by HSE06's shift. Tauc's line is fitted where α is 30,000 to 200,000 per cm, and no gap is given where it ends well below the cells' lowest transitions. The index is at 633 nm, from our DFT code's ε∞, with that spectrum's dispersion.", "check_against_measurements": {"summary": "Against measurements on dense films and bulk glasses of oxides and oxynitrides, this method's mean error, and its root-mean-square error in a change, were: density 1% low and 5% (45 cases); Young's modulus 18% low and 21% (29 cases); index 1% high and 3% (34 cases); dielectric constant κ 3% low and 37% (76 cases); Tauc gap 13% low and 23% (31 cases, and 1 with no value). Over amorphous materials of all sorts, they were 1% high and 2% for 50 bond lengths, and 1% high and 13% for 53 coordination numbers. No formation energy or thermal conductivity was compared. Those cases had ε∞, the Born charges and the forces from VASP, so the index and κ with our DFT code's haven't been compared with measurements.", "properties": {"density": {"bar": "met", "least_change_taken_as_resolved": "12%"}, "Young's modulus": {"bar": "missed, with an error in a change of 21% (23% among films), against a bar of 11% and 64% for predicting no change", "least_change_taken_as_resolved": "26%"}, "refractive index": {"bar": "missed, with an error in a change of 4.1% among films, against a bar of 3.5% and 19% for predicting no change", "least_change_taken_as_resolved": "7%"}, "dielectric constant κ": {"bar": "missed, with an error in a change of 37% (45% among films), against a bar of 15% and 90% for predicting no change", "least_change_taken_as_resolved": "57%"}, "Tauc gap": {"bar": "missed, with an error in a change of 23%, against a bar of 9% and 39% for predicting no change", "least_change_taken_as_resolved": "26%"}, "mean bond length": {"bar": "missed, with an error in a change of 2.7% among films, against a bar of 2% and 22% for predicting no change", "least_change_taken_as_resolved": "4%"}, "mean coordination number": {"bar": "missed, with an error in a change of 13% (15% among films), against a bar of 10% and 69% for predicting no change", "least_change_taken_as_resolved": "17%"}}}, "known_limit": "In the comparison with measurements, five of nine films with much La or Zr had a calculated κ of 1.6 to 1.8 times the measured one, though two of LaLuO₃ had a third too little. So a rise in κ that comes from adding either may not be real.", "atoms_in_the_cell": {"Bi": 8, "Nb": 2, "O": 64, "Ta": 2, "Zr": 21}, "density_g_per_cm3": 6.465, "youngs_modulus_gpa": 99.368, "mean_coordination": 6.061, "mean_bond_length_angstrom": 2.146, "formation_energy_ev_per_atom": -3.06, "static_dielectric_constant": 25.297, "refractive_index": 2.267, "tauc_gap_ev": 4.151, "bulk_modulus_gpa": 85.263, "shear_modulus_gpa": 38.05, "electronic_dielectric_constant": 4.902, "hse06_gap_between_levels_at_gamma_ev": 3.624, "failures": [], "structure_from_the_learned_potential": {"cubic_cell_side_angstrom": 11.017, "positions_angstrom": {"Bi": [[2.899, 4.609, 1.986], [0.659, 0.105, 4.311], [3.729, 7.701, 9.438], [1.95, 1.161, 1.398], [3.976, 3.87, 8.914], [4.459, 7.018, 4.18], [4.828, 0.475, 7.669], [4.454, 3.545, 5.222]], "Nb": [[6.027, 7.513, 1.417], [10.587, 8.66, 1.98]], "O": [[4.862, 1.581, 4.99], [1.456, 3.438, 8.694], [0.899, 5.253, 5.655], [6.866, 6.736, 11.013], [8.643, 1.928, 1.435], [2.884, 0.853, 8.341], [10.947, 1.335, 0.459], [6.222, 0.702, 2.462], [3.966, 9.019, 3.5], [9.168, 7.164, 9.918], [4.145, 8.689, 6.668], [6.188, 7.021, 5.666], [9.667, 6.357, 4.794], [6.617, 6.454, 2.907], [9.315, 10.249, 2.288], [0.114, 6.02, 8.504], [7.963, 4.65, 8.697], [2.89, 5.683, 9.859], [3.977, 10.702, 1.441], [1.407, 3.671, 0.736], [7.732, 4.778, 5.747], [4.167, 6.927, 1.925], [2.732, 3.751, 3.995], [5.67, 2.303, 8.379], [10.45, 9.337, 0.136], [10.127, 3.553, 6.23], [1.298, 7.689, 2.359], [1.896, 10.225, 5.871], [8.124, 1.977, 7.21], [1.193, 1.905, 5.694], [9.894, 9.274, 8.446], [5.105, 5.187, 7.781], [8.726, 1.088, 9.61], [9.648, 3.609, 3.762], [8.835, 4.827, 1.644], [8.314, 1.031, 4.462], [9.437, 7.312, 2.262], [1.858, 8.312, 8.284], [7.975, 8.889, 4.857], [7.028, 3.865, 10.959], [10.078, 10.594, 6.032], [8.744, 7.089, 7.154], [0.67, 5.054, 3.023], [2.179, 8.475, 10.725], [2.455, 7.293, 4.972], [0.088, 1.023, 8.174], [0.546, 2.174, 2.869], [0.377, 6.554, 0.04], [0.379, 7.67, 6.275], [4.786, 8.568, 0.252], [6.36, 1.45, 10.912], [5.888, 10.228, 4.831], [10.05, 4.011, 10.58], [3.301, 3.137, 6.962], [6.421, 7.733, 8.22], [6.624, 9.19, 1.99], [7.655, 9.942, 7.446], [1.291, 10.168, 1.956], [2.644, 0.751, 3.53], [5.066, 10.423, 9.436], [10.76, 8.794, 4.058], [4.592, 3.201, 1.753], [7.663, 9.873, 10.657], [7.104, 3.604, 3.497]], "Ta": [[1.566, 1.938, 7.58], [2.247, 8.54, 6.442]], "Zr": [[8.304, 5.432, 3.496], [6.297, 8.888, 6.299], [8.363, 2.847, 5.282], [0.597, 3.577, 4.56], [6.53, 2.718, 1.676], [0.605, 6.761, 4.144], [0.2, 7.972, 9.675], [8.017, 8.593, 9.143], [9.267, 0.362, 7.694], [9.327, 0.244, 0.394], [5.764, 10.594, 0.29], [7.652, 10.456, 3.569], [8.509, 5.365, 10.668], [10.265, 3.192, 1.573], [7.389, 2.595, 9.34], [10.222, 5.538, 6.776], [2.924, 8.841, 1.562], [4.504, 0.088, 3.562], [9.64, 8.642, 5.981], [6.902, 5.876, 7.292], [0.89, 4.89, 10.105]]}}, "structure_relaxed_by_dft": {"cubic_cell_side_angstrom": 10.984, "positions_angstrom": {"Bi": [[2.912, 4.684, 2.005], [0.669, 0.065, 4.241], [3.759, 7.692, 9.367], [1.945, 1.221, 1.34], [3.942, 3.842, 8.94], [4.44, 7.162, 4.217], [4.901, 0.454, 7.492], [4.432, 3.569, 5.247]], "Nb": [[5.997, 7.525, 1.404], [10.558, 8.589, 1.918]], "O": [[4.719, 1.528, 5.166], [1.451, 3.373, 8.789], [0.794, 5.239, 5.599], [6.828, 6.789, 10.921], [8.596, 1.89, 1.495], [2.955, 0.881, 8.172], [10.884, 1.398, 0.479], [6.205, 0.812, 2.543], [3.827, 9.105, 3.486], [9.165, 7.12, 9.92], [4.171, 8.429, 6.43], [6.355, 6.908, 5.614], [9.565, 6.394, 4.808], [6.557, 6.432, 2.873], [9.26, 10.167, 2.248], [0.121, 5.961, 8.468], [8.043, 4.632, 8.68], [2.92, 5.672, 9.867], [3.982, 10.715, 1.407], [1.49, 3.649, 0.748], [7.898, 4.752, 5.857], [4.136, 6.982, 1.964], [2.708, 3.804, 4.014], [5.621, 2.295, 8.265], [10.418, 9.327, 0.112], [10.17, 3.413, 6.289], [1.309, 7.658, 2.321], [1.985, 10.137, 5.763], [8.066, 1.88, 7.202], [1.239, 1.851, 5.657], [9.874, 9.265, 8.476], [5.115, 5.159, 7.8], [8.728, 1.117, 9.585], [9.598, 3.622, 3.806], [8.438, 4.621, 1.722], [8.431, 0.987, 4.459], [9.474, 7.168, 2.199], [1.896, 8.253, 8.187], [7.959, 8.887, 4.79], [6.901, 3.891, 10.808], [10.113, 10.517, 6.03], [8.722, 7.101, 7.198], [0.572, 4.977, 2.94], [2.174, 8.522, 10.629], [2.386, 7.148, 4.853], [0.156, 0.962, 8.185], [0.517, 2.151, 2.881], [0.441, 6.596, 0.044], [0.38, 7.645, 6.215], [4.756, 8.548, 0.233], [6.361, 1.492, 10.892], [5.851, 10.17, 4.803], [10.032, 4.106, 10.719], [3.161, 3.325, 6.954], [6.375, 7.713, 8.185], [6.551, 9.202, 2.001], [7.689, 9.855, 7.387], [1.262, 10.153, 1.938], [2.64, 0.844, 3.453], [5.044, 10.392, 9.359], [10.7, 8.746, 3.985], [4.677, 3.342, 1.836], [7.633, 9.862, 10.614], [7.006, 3.556, 3.733]], "Ta": [[1.574, 1.953, 7.541], [2.219, 8.43, 6.33]], "Zr": [[8.146, 5.378, 3.636], [6.347, 8.804, 6.236], [8.368, 2.766, 5.33], [0.607, 3.519, 4.566], [6.608, 2.834, 1.689], [0.513, 6.691, 4.052], [0.237, 7.961, 9.603], [7.996, 8.527, 9.14], [9.31, 0.298, 7.703], [9.307, 0.242, 0.389], [5.717, 10.605, 0.215], [7.625, 10.469, 3.515], [8.411, 5.35, 10.692], [10.196, 3.199, 1.651], [7.349, 2.569, 9.255], [10.118, 5.457, 6.77], [2.895, 8.853, 1.532], [4.48, 0.147, 3.551], [9.596, 8.586, 5.932], [6.902, 5.853, 7.318], [0.905, 4.894, 10.109]]}}, "run_times": ["r²SCAN response to a field in our DFT code, 8 runs (96 to 102 atoms): 33 to 47 s each on one H100.", "r²SCAN+rVV10 relaxation in our DFT code, 4 runs (96 to 102 atoms): 49 to 242 s each on 8 vCPUs (AMD EPYC, Intel Xeon).", "r²SCAN+rVV10 force constants in our DFT code, along moves proposed by the learned potential PET-MAD-S 1.6, 4 runs (96 to 102 atoms): 185 to 226 s each on 8 vCPUs (AMD EPYC)."]}